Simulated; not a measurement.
{"material": "P6₃/mmc MnSb(10-10) on P-6m2 TaN(10-10)", "family": "joints between two conductors", "design": {"substrate": "TaN P-6m2", "film": "MnSb", "fit": 1}, "method": "One abrupt interface between two stoichiometric slabs in vacuum, at 0 K, with the film strained to the substrate. Indices are on the axes of each space group's standard setting. Each crystal was relaxed beforehand in r²SCAN+rVV10 in VASP. The learned potential PET-MAD ranked its faces and endings, and with D3 chose the arrangement, and but for magnetic metals and some other magnets set the film's thinning and inner displacements and each slab's far face, which DFT holds as they are. r²SCAN+rVV10 in our DFT code (PAW, 480 eV, dipole correction) relaxed up to 6 Å on each side of the interface, and the same atoms of each slab alone, for up to three pairs of endings. The values are those of the pair with the highest work of separation less the cost of its two cuts, which is the potential's less what the bare slabs gain in DFT.", "check_against_measurements": {"summary": "The works were compared with published values for 30 pairs. The 6 pairs of solid elements, whose values rest on estimated surface energies, were 0.27 J/m² off (root mean square), but the 24 of a metal on a carbide, nitride or boride, mostly measured as liquid drops and then raised by 28% (the median by which the solid metals' calculated surface energies exceed their liquids' measured surface tensions), were 1.3 J/m² too high on average, and their differences hardly beat predicting none (1.15 against 1.26 J/m²). The work functions of 41 faces, nearly all of elements, were 0.31 eV off, and 0.11 eV too low on average. Works between other compounds, and the distance, are unchecked. About a fifth of the library was added after this comparison: most of its magnets, ordered alloys and semimetals, every crystal of over 24 atoms, and those with Pr, Nd or a noble gas.", "properties": {"work of separation": {"bar": "missed, with an error in a change of 1.18 J/m², against a bar of 0.45 and 1.44 for predicting no change", "least_change_taken_as_resolved": "1.45 J/m²"}, "contact potential": {"bar": "missed, with an error in a change of 0.41 eV, against a bar of 0.30 and 0.82 for predicting no change", "least_change_taken_as_resolved": "0.45 eV"}}}, "warnings": ["r²SCAN often makes a magnetic metal's moments too large, as it may MnSb's.", "Nothing tests how far the two crystals would react in time, or whether this interface could be grown. Other faces, endings or oxygen contents can give very different values."], "caution": "Some of these results are doubtful; see the notes after them.", "substrate": {"formula": "TaN", "space_group": "P-6m2", "lattice_lengths_A": [2.931, 2.931, 2.881], "face": "(10-10)", "cells_in_the_ending": 1, "outer_planes_before_relaxing": "N, Ta at 0.8 Å, N at 2.5 Å", "on_the_relaxed_bare_face": "each element's outermost atom lies at a depth of 0.0 Å for N and 0.6 Å for Ta", "bare_work_function_eV": 5.48}, "film": {"formula": "MnSb", "space_group": "P6_3/mmc", "lattice_lengths_A": [4.125, 4.125, 5.763], "face": "(10-10)", "cells_in_the_ending": 1, "outer_planes_before_relaxing": "Sb, Mn₂ at 1.2 Å, Sb at 2.4 Å", "on_the_relaxed_bare_face": "each element's outermost atom lies at a depth of 0.0 Å for Sb and 1.1 Å for Mn", "note": "The lattice lengths are the unstrained crystal's, and the bare levels the strained film's.", "bare_work_function_eV": 4.67}, "fit": "2 cells of MnSb(10-10) on 6 of TaN(10-10), with [0001] along [1-210], in 50.7 Å² and 92 atoms; the film is strained by +4.8% and +1.7% in the plane and −3.5% along its normal", "values": {"work_of_separation_J_per_m2": 0.83, "shortest_distance_across_A": 2.1, "contact_potential_eV": -0.81}, "standard_errors": {}, "definitions": {"work_of_separation_J_per_m2": "The energy to part the interface into two relaxed slabs, with the film still strained.", "shortest_distance_across_A": "The shortest distance between an atom of the substrate and one of the film.", "contact_potential_eV": "The film's work function less the substrate's, on the bare faces that join."}, "search": ["the learned potential PET-MAD, with D3's dispersion, relaxed 32 placings, and has a work of separation of 0.48 J/m² for this one", "TaN ends, before relaxing and in one cell of its face, in N, Ta at 0.8 Å, N at 2.5 Å", "MnSb ends, before relaxing and in one cell of its face, in Sb, Mn₂ at 1.2 Å, Sb at 2.4 Å", "the potential has no spin, and was given V in place of Mn", "in the search, magnetic MnSb kept its bulk's structure throughout"], "other_endings": [], "bonding": "shortest distance across 2.10 Å (Mn–N, the film's atom first); contacts within 1.17 times their covalent radii and 0.7 Å of both atoms' shortest: Mn–N 2.0 per nm² at 2.10 Å, Sb–N 3.9 per nm² at 2.21 Å", "magnetism": ["bulk MnSb is ferromagnetic, with 3.8 µB on Mn and 3.7 µB for each formula unit, which came lowest from 6 collinear starts in VASP's r²SCAN before it was relaxed, by 80 meV for each magnetic atom; longer and non-collinear orders weren't tried, and the real crystal's may differ", "in our DFT code's spheres, which differ from VASP's, its magnetic atoms nearest the interface have 3.7 to 4.0 µB on Mn, against 4.0 µB on Mn at the bare face; inside the slab they have 3.9 µB on Mn", "with spins started as in the bulk, the joined cell has 61.6 µB, and its parts 61.1"], "moments_of_the_structures_atoms_bohr_magnetons": [-0.0, -0.0, 0.0, -0.0, 0.0, 0.0, 0.0, 0.0, 0.0, 0.02, 0.0, 0.0, 0.0, -0.0, 0.0, 0.0, 0.0, 0.0, -0.0, 0.02, 0.0, -0.0, 0.0, -0.0, 0.0, 0.0, 0.0, 0.0, 0.0, 0.02, 0.0, 0.0, 0.0, -0.0, 0.0, 0.0, 0.0, 0.0, 0.0, 0.02, -0.0, 0.0, 0.0, -0.0, 0.0, -0.0, 0.0, 0.0, 0.0, 0.03, 0.0, -0.0, 0.0, -0.0, 0.0, -0.0, 0.0, 0.0, -0.0, 0.01, -0.27, 4.06, 4.06, -0.15, -0.16, 3.86, 3.86, -0.17, -0.15, 3.9, 3.88, -0.13, -0.13, 3.95, 3.7, -0.03, -0.27, 4.06, 4.06, -0.16, -0.16, 3.86, 3.86, -0.17, -0.16, 3.9, 3.88, -0.17, -0.13, 3.9, 3.78, -0.03], "structure": {"cell_A": [[0.0, 5.861, 0.0], [-8.642, 0.0, 0.0], [0.0, 0.0, 40.32]], "symbols": "Ta N Ta N Ta N Ta N Ta N Ta N Ta N Ta N Ta N Ta N Ta N Ta N Ta N Ta N Ta N Ta N Ta N Ta N Ta N Ta N Ta N Ta N Ta N Ta N Ta N Ta N Ta N Ta N Ta N Ta N Sb Mn Mn Sb Sb Mn Mn Sb Sb Mn Mn Sb Sb Mn Mn Sb Sb Mn Mn Sb Sb Mn Mn Sb Sb Mn Mn Sb Sb Mn Mn Sb", "substrate_atoms": 60, "positions_from_the_learned_potential_A": [[-5.76, 2.93, 7.35], [-4.32, 1.47, 8.19], [-5.76, 1.47, 9.87], [-4.32, 5.86, 10.72], [-5.76, 2.93, 12.4], [-4.32, 1.47, 13.25], [-5.76, 1.47, 14.95], [-4.32, 0.0, 15.78], [-5.78, 5.85, 17.53], [-4.35, 1.47, 18.19], [-5.76, 0.0, 7.35], [-4.32, 4.4, 8.19], [-5.76, 4.4, 9.87], [-4.32, 2.93, 10.72], [-5.76, 5.86, 12.4], [-4.32, 4.4, 13.25], [-5.76, 4.4, 14.95], [-4.32, 2.93, 15.78], [-5.78, 2.95, 17.52], [-4.31, 4.39, 18.18], [-2.88, 2.93, 7.35], [-1.44, 1.47, 8.19], [-2.88, 1.47, 9.87], [-1.44, 5.86, 10.72], [-2.88, 2.93, 12.4], [-1.44, 1.47, 13.25], [-2.88, 1.47, 14.96], [-1.44, 0.0, 15.79], [-2.88, 5.82, 17.53], [-1.41, 1.47, 18.2], [-2.88, 0.0, 7.35], [-1.44, 4.4, 8.19], [-2.88, 4.4, 9.87], [-1.44, 2.93, 10.72], [-2.88, 5.86, 12.4], [-1.44, 4.4, 13.25], [-2.88, 4.39, 14.96], [-1.44, 2.93, 15.78], [-2.88, 2.98, 17.54], [-1.45, 4.39, 18.18], [-8.64, 2.93, 7.35], [-7.2, 1.47, 8.19], [-8.64, 1.47, 9.87], [-7.2, 5.86, 10.72], [0.0, 2.93, 12.4], [-7.2, 1.47, 13.25], [-8.64, 1.47, 14.95], [-7.2, 5.86, 15.77], [-8.63, 5.85, 17.53], [-7.2, 1.49, 18.13], [-8.64, 0.0, 7.35], [-7.2, 4.4, 8.19], [-8.64, 4.4, 9.87], [-7.2, 2.93, 10.72], [0.0, 5.86, 12.4], [-7.2, 4.4, 13.25], [-0.0, 4.4, 14.95], [-7.2, 2.94, 15.76], [-8.63, 2.95, 17.52], [-7.2, 4.39, 18.19], [-7.21, 4.04, 32.97], [-0.73, 2.57, 31.82], [-0.73, 5.51, 31.82], [-2.89, 1.11, 30.67], [-0.73, 4.04, 29.52], [-2.89, 2.57, 28.38], [-2.89, 5.51, 28.38], [-0.73, 1.11, 27.23], [-7.21, 4.04, 26.08], [-0.73, 2.57, 24.93], [-0.73, 5.51, 24.93], [-2.89, 1.11, 23.78], [-0.73, 4.04, 22.63], [-7.21, 2.57, 21.48], [-7.21, 5.51, 21.48], [-0.73, 1.11, 20.34], [-2.89, 4.04, 32.97], [-5.05, 2.57, 31.82], [-5.05, 5.51, 31.82], [-7.21, 1.11, 30.67], [-5.05, 4.04, 29.52], [-7.21, 2.57, 28.38], [-7.21, 5.51, 28.38], [-5.05, 1.11, 27.23], [-2.89, 4.04, 26.08], [-5.05, 2.57, 24.93], [-5.05, 5.51, 24.93], [-7.21, 1.11, 23.78], [-5.05, 4.04, 22.63], [-2.89, 2.57, 21.48], [-2.89, 5.51, 21.48], [-5.05, 1.11, 20.34]], "relaxed_positions_A": [[-5.76, 2.93, 7.35], [-4.32, 1.47, 8.19], [-5.76, 1.47, 9.87], [-4.32, 5.86, 10.72], [-5.76, 2.93, 12.4], [-4.32, 1.47, 13.25], [-5.76, 1.47, 14.95], [-4.32, 0.0, 15.79], [-5.76, 5.86, 17.5], [-4.33, 1.46, 18.19], [-5.76, 0.0, 7.35], [-4.32, 4.4, 8.19], [-5.76, 4.4, 9.87], [-4.32, 2.93, 10.72], [-5.76, 5.86, 12.4], [-4.32, 4.4, 13.25], [-5.76, 4.4, 14.94], [-4.32, 2.92, 15.79], [-5.76, 2.95, 17.49], [-4.31, 4.38, 18.12], [-2.88, 2.93, 7.35], [-1.44, 1.47, 8.19], [-2.88, 1.47, 9.87], [-1.44, 5.86, 10.72], [-2.88, 2.93, 12.4], [-1.44, 1.47, 13.25], [-2.88, 1.46, 14.95], [-1.44, 0.0, 15.79], [-2.88, 5.82, 17.49], [-1.43, 1.46, 18.19], [-2.88, 0.0, 7.35], [-1.44, 4.4, 8.19], [-2.88, 4.4, 9.87], [-1.44, 2.93, 10.72], [-2.88, 5.86, 12.4], [-1.44, 4.4, 13.25], [-2.88, 4.39, 14.94], [-1.44, 2.92, 15.79], [-2.88, 2.97, 17.5], [-1.45, 4.38, 18.13], [-8.64, 2.93, 7.35], [-7.2, 1.47, 8.19], [-8.64, 1.47, 9.87], [-7.2, 5.86, 10.72], [0.0, 2.93, 12.4], [-7.2, 1.47, 13.25], [-8.64, 1.47, 14.94], [-7.2, 5.86, 15.8], [-8.64, 5.86, 17.49], [-7.2, 1.53, 18.2], [-8.64, 0.0, 7.35], [-7.2, 4.4, 8.19], [-8.64, 4.4, 9.87], [-7.2, 2.93, 10.72], [0.0, 5.86, 12.4], [-7.2, 4.4, 13.25], [-0.0, 4.4, 14.94], [-7.2, 2.94, 15.79], [-8.64, 2.95, 17.49], [-7.2, 4.41, 18.21], [-7.21, 3.89, 32.52], [-0.72, 2.42, 31.38], [-0.72, 5.35, 31.38], [-2.89, 0.96, 30.23], [-0.72, 3.89, 29.08], [-2.89, 2.42, 27.93], [-2.89, 5.35, 27.93], [-0.72, 0.96, 26.78], [-7.21, 3.89, 25.63], [-0.68, 2.44, 24.45], [-0.65, 5.35, 24.45], [-2.89, 0.91, 23.6], [-0.62, 3.9, 22.04], [-7.2, 2.22, 20.69], [-7.2, 5.02, 20.23], [-0.91, 0.89, 20.26], [-2.89, 3.89, 32.52], [-5.05, 2.42, 31.38], [-5.05, 5.35, 31.38], [-7.21, 0.96, 30.23], [-5.05, 3.89, 29.08], [-7.21, 2.42, 27.93], [-7.21, 5.35, 27.93], [-5.05, 0.96, 26.78], [-2.89, 3.89, 25.63], [-5.09, 2.44, 24.45], [-5.12, 5.34, 24.45], [-7.2, 0.97, 23.26], [-5.15, 3.9, 22.04], [-2.88, 2.45, 21.39], [-2.88, 5.26, 21.3], [-4.86, 0.89, 20.26]], "largest_force_eV_per_A": 0.294}, "notes_on_the_results": {"warnings": ["Relaxation hadn't settled in the joined cell (0.29 eV/Å)."]}, "run_times": ["structure search with the learned potential PET-MAD and D3 (92 atoms): 124 s on 16 vCPUs (AMD EPYC).", "r²SCAN+rVV10 relaxation of a slab in our DFT code (92 atoms): 3,929 s on 16 vCPUs (Intel Xeon).", "r²SCAN+rVV10 relaxation of a slab in our DFT code, 4 runs (32 to 92 atoms): 55 to 4,225 s each on 16 vCPUs (AMD EPYC).", "r²SCAN+rVV10 single point of a slab in our DFT code (92 atoms): 6,121 s on 16 vCPUs (Intel Xeon).", "r²SCAN+rVV10 single point of a slab in our DFT code, 2 runs (32 to 60 atoms): 54 to 80 s each on 16 vCPUs (AMD EPYC)."]}